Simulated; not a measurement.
{"formula": "Hf3RuZn2", "space_group": "P4/mmm", "property": "optical response and colour of a metal", "method": {"name": "r²SCAN", "program": "dft", "known_error": "In our tests on 21 metals, its reflectance near 633 nm missed the measured one by 4 percentage points in the median, but by 19 to 28 in copper, TiN and AuAl₂, and in an earlier test by 38 in VN."}, "notes": ["The spectrum is that of independent particles, without local fields or spin–orbit coupling. The free electrons' damping isn't calculated, but taken as 0.1 eV. The transitions between bands are smeared by 0.1 eV, and their lifetimes, which would smooth peaks and dips, are left out.", "A reflectance is a flat surface's at normal incidence, and the colour is that of its mirror reflection in daylight. They and ε are means over polarisations. The film is free-standing and has that mean ε, and the sunlight is AM1.5G. The sphere is far smaller than the wavelength, and a value for a range is a mean over photon energy.", "The lowest plasmon is taken as the first energy at which ε₁ rises through zero with an ε₂ under 2, or under 5 if that zero is sharp. The strongest peak of energy loss can lie far higher. Over 8 eV ε₁ often grazes zero, so the plasmon can be many eV wide, and another zero could have counted. Its energy hasn't been tested against measurement."], "values": {"unscreened_plasma_energy_of_free_electrons_eV": 2.29, "least_unscreened_plasma_energy_over_polarisations_eV": 2.14, "polarisation_of_plasmon_and_onset": "along c", "lowest_plasmon_eV": 15.11, "interband_onset_eV": null, "reflectance_percent": {"450 nm": 52, "550 nm": 58, "633 nm": 59, "650 nm": 59}, "permittivity_at_633_nm": {"ε1": 3.5, "ε2": 31}, "interband_ε2": {"0.5 eV": 44, "0.75 eV": 33, "1 eV": 27, "1.25 eV": 26, "1.5 eV": 31, "2 eV": 30, "3 eV": 13, "5 eV": 11}, "colour_CIELAB": {"L*": 80, "a*": 0, "b*": 5, "C*": 5}, "sunlight_absorbed_by_an_opaque_piece_percent": 45, "daylight_through_a_10_nm_film_percent": 18, "width_of_hyperbolic_range_eV": 0.0, "absorption_of_a_small_sphere_in_water_um2_per_um3": {"400 to 700 nm": 13, "700 to 1350 nm": 3.4}, "mean_interband_ε2_from_800_to_2500_nm": 31}, "structure": {"cell": {"a": 3.25, "c": 9.874}, "sites": [["Hf", "1a", 0, 0, 0], ["Hf", "2g", 0, 0, 0.338], ["Ru", "1d", 0.5, 0.5, 0.5], ["Zn", "2h", 0.5, 0.5, 0.1672]], "relaxed_in": "r²SCAN", "starting_structure": "a calculated one from the Alexandria database"}, "ground_state": {"method": "r²SCAN", "program": "dft", "energy_above_hull_meV_per_atom": 23, "magnetic_order": "none"}, "notes_on_the_results": {"notes": ["The free electrons' plasma energy is 2.29 eV (2.1 across c and 2.5 along c). The plasmon is given for light polarised along c, where the crystal conducts best. That polarisation's ε₁ first rises through zero at 0.45 eV, but with an ε₂ of 41 that is too damped to count as a plasmon. The lowest zero that is sharp, or has little loss, is the plasmon at 15.11 eV.", "Up to 8 eV, the mean ε₂ of the transitions between bands has local peaks of 33 at 1.7 eV and 16 at 4.3 eV. For light polarised along c, the ε₂ of the transitions between bands is already over 1 at 0.3 eV, the lowest energy that is looked at, so no onset is given. A clear window, in which it stays under 1 just above the plasmon, is looked for only where the plasmon lies under 5 eV.", "At 633 nm, depending on the polarisation, it reflects 58% across c and 60% along c, a contrast of 2 points.", "The absorption of a small sphere of it in water has no strong, clear peak between 0.5 and 5 eV, but rises to 50 μm² per μm³ by 5 eV. The sphere's plasmon needs ε₁ near −3.5 and a small ε₂.", "From 2.01 eV to 2.18 eV, ε₁ is negative for one polarisation and positive for another, and that is the widest of several such stretches. But to count as hyperbolic it has to be larger in size than ε₂ in both, and no such range is 0.05 eV wide. Within that stretch it comes nearest at 2.07 eV, where ε is 1.7 + 28i across c and −1.8 + 30i along c."]}, "run_times": {"this_property": ["r²SCAN single point with independent-particle optics (6 atoms, 588 k-points, 147-point k-mesh for the optics, 112 bands, k·p interpolation between the k-points): 60 s on 4 vCPUs (AMD EPYC)."]}}